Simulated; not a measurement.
{"formula": "CaCo2Ga2", "space_group": "P4/nmm", "property": "plasma frequency and Fermi velocity", "method": {"name": "r²SCAN", "program": "The DFT code and BoltzTraP2 26.3.1", "known_error": "In our tests on 28 metals, its plasma frequencies missed the measured ones by 13% in the median and were mostly too high, most of all in the magnets Fe and FeSn, at 1.7 and 2.6 times the measured."}, "notes": ["BoltzTraP2 interpolated the bands from 432 irreducible k-points. The sums over the Fermi surface are at 300 K, without spin–orbit coupling. The plasma frequency is Drude's, unscreened. All electrons are taken to have one mean free path λ, which isn't calculated. Correlations that make electrons heavier are left out.", "These are the figures of the magnetic order that is given, and can change much with that order.", "The remaining notes are on the crystal's structure and ground state.", "r²SCAN puts the magnetic metals Cr, Fe and Co too low in energy beside many of their compounds, so one that has been made can seem unstable, most of all where that element is among its competing phases.", "r²SCAN can give a metal moments that are too large, or that the real one lacks, and can choose the wrong order."], "values": {"plasma_frequency_eV": 3.15, "rms_fermi_velocity_1e5_m_per_s": 3.53, "resistivity_times_mean_free_path_1e-16_ohm_m2": 18.2, "lowest_plasma_frequency_eV": 1.45, "highest_plasma_frequency_eV": 3.71, "resistivity_times_mean_free_path_along_best_axis_1e-16_ohm_m2": 13.0, "resistivity_times_mean_free_path_along_worst_axis_1e-16_ohm_m2": 87.0}, "structure": {"origin_choice": 2, "cell": {"a": 4.229, "c": 9.268}, "sites": [["Ca", "2c", 0.25, 0.25, 0.2442], ["Co", "2a", 0.75, 0.25, 0], ["Co", "2c", 0.25, 0.25, 0.621], ["Ga", "2b", 0.75, 0.25, 0.5], ["Ga", "2c", 0.25, 0.25, 0.8757]], "relaxed_in": "r²SCAN", "starting_structure": "a calculated one from the Alexandria database"}, "ground_state": {"method": "r²SCAN", "program": "dft", "energy_above_hull_meV_per_atom": 215, "magnetic_order": "antiferromagnetic"}, "notes_on_the_results": {"notes": ["The plasma frequency is 3.71 eV in the ab plane and 1.45 along c, with a root mean square of 3.15. On their own k-mesh, these sums have 0.50 states per eV and atom at the Fermi level.", "The resistivity times λ is 13.0 × 10⁻¹⁶ Ω m² in the ab plane and 87.0 along c, with a harmonic mean of 18.2."]}, "run_times": {"this_property": ["r²SCAN single point with band energies, 8 runs (20 atoms, 288 k-points, spin-polarised): from 84 s (bands at 84 k-points) to 5.0 min (bands at 320 k-points) on 16 vCPUs (Intel Xeon), summing to 24 min.", "BoltzTraP2, band interpolation and Boltzmann transport, 4 runs (20 atoms, 36 bands): from 4 s (40 irreducible k-points) to 8 s (432 irreducible k-points) on 4 vCPUs (AMD EPYC), summing to 21 s.", "Together these used 6.4 vCPU-hours."]}}